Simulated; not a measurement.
{"formula": "MnB2", "space_group": "P6/mmm", "property": "relaxed structure and ground state", "method": {"name": "optB88-vdW", "program": "VASP 6.6.1", "in_general": "The crystal is relaxed with density functional theory in VASP, a plane-wave PAW code, using optB88-vdW, a nonlocal van der Waals functional, with spin. DFT starts from a learned potential's guess (PET-MAD or PET-OMat) where that lies near the starting structure, and from the starting structure too where the guess goes far. A few collinear magnetic orders are tried wherever a moment survives, and the relaxation keeps the starting symmetry unless such an order lowers it. All this is at 0 K, for perfectly ordered crystals, without zero-point energy, spin–orbit coupling or a Hubbard U. VASP gives the energies, forces and stresses, and our own optimiser moves the atoms and the cell, with the stress corrected for the finite cutoff.", "caveats": ["This functional's exchange is a GGA's, which makes a magnetic insulator's gap far too narrow, or closes it. In our test rev-vdW-DF2 gave NiCl₂ 1.0 eV, where HSE06 gave 4.2."]}, "notes": ["This functional's exchange is a GGA's, which makes a magnetic insulator's gap far too narrow, or closes it. In our test rev-vdW-DF2 gave NiCl₂ 1.0 eV, where HSE06 gave 4.2."], "structure": {"cell": {"a": 2.991, "c": 2.993}, "sites": [["Mn", "1a", 0, 0, 0], ["B", "2d", "1/3", "2/3", 0.5]], "relaxed_in": "optB88-vdW", "starting_structure": "a measured one from the Crystallography Open Database", "before_relaxation": {"space_group": "P6/mmm", "cell": {"a": 3.007, "c": 3.037}, "sites": [["Mn", "1a", 0, 0, 0], ["B", "2d", "1/3", "2/3", 0.5]]}}, "values": {"volume_Å3_per_atom": 7.73, "density_g_per_cm3": 5.48, "formation_energy_eV_per_atom": -0.28, "band_gap_eV": 0.0, "magnetic_order": "antiferromagnetic", "net_spin_moment_μB_per_formula_unit": 0.0, "largest_atomic_spin_moment_μB": 2.26}, "measured": ["Measured at an unlisted temperature: a = 3.007 Å and c = 3.037 Å (Acta Chemica Scandinavica, 1960; COD 9015638). The relaxed volume is 2.5% smaller."], "notes_on_the_results": {"notes": ["Relaxed MnB₂: space group P6/mmm, 3 atoms in the primitive cell, 7.73 Å³ per atom, 5.48 g/cm³", "Neighbours: Mn has 12 B at 2.28 Å and 8 Mn at 2.99 Å. B has 3 B at 1.73 Å and 6 Mn at 2.28 Å.", "Formation energy: −0.280 eV per atom, from antiferromagnetic γ-Mn (space group I4/mmm, not its usual form) and α-rhombohedral B (space group R-3m).", "Magnetism: antiferromagnetic, with no net moment. Spins are opposed in 1/4 of the Mn–Mn pairs at 2.99 Å and in all at 4.23 Å. The spins form alternating (001) layers, 3.0 Å apart. The moments within atomic spheres, whose radii are about 0.4 of each atom's shortest bond and so grow with it, are Mn ±2.26 μB.", "This is the lowest state found from 14 collinear starts. On the structure relaxed from parallel spins, rougher runs with fewer k-points give the states these energies in meV per Mn, by the share of Mn–Mn pairs that are opposed: this order (all at 2.96 Å, none at 2.98 Å and none at 5.16 Å), −66; half at 2.96 Å, none at 2.98 Å and none at 5.16 Å, −10.5; parallel (1.7 μB on Mn), 0; none at 2.96 Å, 1/3 at 2.98 Å and 2/3 at 5.16 Å (1.7 μB on Mn), +61. With each relaxed and with the full k-points, this state lies 70 meV per Mn below parallel spins. The list leaves out further states, from +151 up.", "Band gap (optB88-vdW): none, so it is a metal. Its electrons could fill whole bands, but these overlap the next by at least 0.86 eV. The density of states at the Fermi level, averaged over about 0.1 eV, is 0.21 per eV per atom."]}, "run_times": {"this_calculation": ["VASP, optB88-vdW single point, 21 runs: from 9 s (3 atoms, 11×11×11 k-mesh, light settings) to 80 s (12 atoms, 396 k-points, spin-polarised, light settings) on 16 vCPUs, summing to 12 min.", "The learned potential PET-OMat, finite-difference Hessian to precondition DFT's relaxation, 6 runs: from 8 s (3 atoms) to 10 s (6 atoms) on 4 vCPUs (AMD EPYC), summing to 53 s.", "VASP, optB88-vdW relaxation, 6 runs (spin-polarised): from 62 s (6 atoms, 500 k-points, 3 steps) to 2.5 min (3 atoms, 18×18×18 k-mesh, 3 steps) on 16 vCPUs, summing to 10 min.", "VASP, optB88-vdW single point with band energies (6 atoms, 1,183 k-points, bands at 844 k-points, spin-polarised): 3.1 min on 16 vCPUs (AMD EPYC).", "Together these used 6.8 vCPU-hours."]}}